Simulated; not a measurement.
{"formula": "CrTe2", "space_group": "P-3m1", "property": "sound speeds, the Debye temperature, and rough estimates of the thermal conductivity", "method": {"name": "Christoffel's equation for sound, starting from the crystal as relaxed in rVV10", "program": "VASP 6.6.1", "run_in": "rVV10", "by_quantity": ["Debye temperature, longitudinal speed of sound, transverse speed of sound: rVV10, from the elastic constants"], "in_general": "The elastic constants, from strained cells in the ground state's own method, give the speeds and the Debye temperature. Cahill's model gives the conductivity of a glass, and Slack's formula a rough one for the crystal, with no scattering calculated and the anharmonicity guessed from Poisson's ratio. In our test on 51 measured crystals, with r²SCAN's elastic constants, Slack's was typically off by a factor of 2.6, either way. The ground state's own program gives the stresses. Our own scripts fit the elastic constants to them, and apply the published formulas.", "caveats": ["The ground state's runs didn't search the filling of the open d or f shell, so a state of lower energy, perhaps with a gap, may have been missed."]}, "values": {"longitudinal_sound_speed_of_a_polycrystal_in_km/s": 3.11, "shear_sound_speed_of_a_polycrystal_in_km/s": 1.61, "Debye_mean_of_the_sound_speeds_in_km/s": 1.77, "highest_sound_speed_in_any_direction_in_km/s": 3.5, "lowest_sound_speed_in_any_direction_in_km/s": 1.27, "acoustic_impedance_of_a_polycrystal_in_MRayl": 19.7, "Debye_temperature_from_the_elastic_constants_in_K": 176, "least_lattice_thermal_conductivity_at_300_K_by_Cahill's_model_in_W/(m_K)": 0.38, "lattice_thermal_conductivity_at_300_K_by_Slack's_formula_in_W/(m_K)": null}, "structure": {"cell": {"a": 3.878, "c": 6.179}, "sites": [["Cr", "1a", 0, 0, 0], ["Te", "2d", "1/3", "2/3", 0.2523]], "relaxed_in": "rVV10", "starting_structure": "a calculated one from the Materials Project"}, "notes_on_the_results": {"notes": ["Sound, from the elastic constants by VASP's rVV10: in a polycrystal 3.11 km/s lengthwise and 1.61 in shear, from a bulk modulus of 39.3 GPa, a shear modulus of 16.5 GPa and a density of 6.34 g/cm³. Its acoustic impedance is 19.7 MRayl.", "The three waves' speeds in km/s are 3.44, 2.06 and 1.27 along a; 2.82, 1.40 and 1.40 along c. Over all directions they range from 1.27 to 3.50.", "Debye temperature: 176 K, from a mean speed of 1.77 km/s, which is over the single crystal's directions and weights the slowest waves most.", "Cahill's model gives 0.38 W/(m K) at 300 K for the conductivity that its lattice would have as a glass, which is roughly the least that it could have.", "In rVV10 it is a metal, whose electrons carry and scatter heat, so Slack's estimate is left out."]}, "run_times": {"this_calculation": ["The learned potential PET-OMat, finite-difference Hessian to precondition DFT's relaxation, 5 runs (3 atoms): 11 to 13 s each on 4 vCPUs (AMD EPYC), summing to 60 s.", "VASP, rVV10 relaxation in a fixed cell for the elastic constants, 5 runs (3 atoms, 4,332 k-points, spin-polarised): from 2.9 min (2 steps) to 27 min (3 steps) on 16 vCPUs, summing to 98 min.", "Together these used 26 vCPU-hours."]}}